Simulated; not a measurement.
{"formula": "C28H29NO5", "space_group": "P1", "property": "orbital make-up of the electronic states", "method": {"name": "r²SCAN+rVV10, with Löwdin's projections of the states", "program": "our DFT code", "known_error": "In our tests on 61 crystals, our DFT code and VASP agreed within 0.05 eV on a centre and 1 point on a share nine times in ten, but another choice of orbitals often changes a share by 10 to 60% of itself, and typically moves a centre by 0.1 eV, or by 0.3 for an early metal's d and 0.7 for a metal's p."}, "notes": ["Our DFT code projects the states on free atoms' orbitals, made orthogonal by Löwdin's method, and our own script averages over energy, so counts and shares are approximate.", "A shell's centre is the mean energy of the middle 80% of its filled states, over all its element's atoms, and its marks are the means around their 10% and 90% points. Its count includes its share of the bonds, so a formally empty shell has one too.", "Energies are from the valence-band top, and states are counted down to −12 eV. A shell may have gaps between its marks, so its centre is a mean and needn't be a level. Weight in a distant band can pull a mark far out, and the centre too.", "The shares of the highest filled and the lowest empty state are means over any states that are degenerate with them. Those within 0.3 eV can differ, since a flatter band nearby can outweigh that state.", "The rest of the states lies in shells that aren't named, such as most elements' outer s, or in no orbital, as between the atoms.", "The remaining notes are on the crystal's structure and ground state.", "In a crystal of molecules, the gap in r²SCAN+rVV10 was typically 35 to 45% narrower than by G₀W₀ in our tests."], "caution": "Some of these results are doubtful; see the notes after them.", "structure": {"cell": {"a": 7.778, "b": 7.864, "c": 10.815, "alpha": 74.12, "beta": 74.99, "gamma": 62.08}, "sites": [["C", "1a", 0, 0, 0], ["C", "1a", 0.0009, 0.8338, 0.8576], ["C", "1a", 0.057, 0.4991, 0.0689], ["C", "1a", 0.0635, 0.8202, 0.1119], ["C", "1a", 0.0977, 0.9274, 0.8725], ["C", "1a", 0.1044, 0.8395, 0.4003], ["C", "1a", 0.1357, 0.0027, 0.3258], ["C", "1a", 0.2029, 0.7355, 0.5085], ["C", "1a", 0.2579, 0.0602, 0.3603], ["C", "1a", 0.2791, 0.7274, 0.1171], ["C", "1a", 0.294, 0.3074, 0.8228], ["C", "1a", 0.3249, 0.7947, 0.5413], ["C", "1a", 0.3401, 0.2695, 0.9579], ["C", "1a", 0.353, 0.958, 0.4683], ["C", "1a", 0.5407, 0.4701, 0.2202], ["C", "1a", 0.5653, 0.327, 0.3467], ["C", "1a", 0.6631, 0.7269, 0.7546], ["C", "1a", 0.6611, 0.5481, 0.8175], ["C", "1a", 0.7666, 0.7462, 0.6295], ["C", "1a", 0.7663, 0.387, 0.7554], ["C", "1a", 0.8161, 0.7453, 0.2255], ["C", "1a", 0.8461, 0.5799, 0.3431], ["C", "1a", 0.8462, 0.8468, 0.977], ["C", "1a", 0.8708, 0.5856, 0.5667], ["C", "1a", 0.8721, 0.4052, 0.6315], ["C", "1a", 0.912, 0.8673, 0.2433], ["C", "1a", 0.9553, 0.7037, 0.0952], ["C", "1a", 0.9688, 0.5991, 0.4263], ["H", "1a", 0.004, 0.13, 0.0139], ["H", "1a", 0.0328, 0.7513, 0.7829], ["H", "1a", 0.0653, 0.0857, 0.2406], ["H", "1a", 0.1177, 0.479, 0.4199], ["H", "1a", 0.1367, 0.3579, 0.8237], ["H", "1a", 0.1828, 0.6086, 0.5672], ["H", "1a", 0.228, 0.9384, 0.8128], ["H", "1a", 0.2787, 0.1869, 0.3004], ["H", "1a", 0.2948, 0.161, 0.0248], ["H", "1a", 0.3416, 0.4164, 0.7587], ["H", "1a", 0.3732, 0.1727, 0.7825], ["H", "1a", 0.4004, 0.7117, 0.6248], ["H", "1a", 0.4487, 0.0023, 0.4955], ["H", "1a", 0.4773, 0.4011, 0.4287], ["H", "1a", 0.4955, 0.2242, 0.9574], ["H", "1a", 0.5229, 0.2129, 0.3472], ["H", "1a", 0.5863, 0.5828, 0.2167], ["H", "1a", 0.5824, 0.8518, 0.8036], ["H", "1a", 0.5779, 0.5357, 0.9141], ["H", "1a", 0.6238, 0.399, 0.1361], ["H", "1a", 0.7196, 0.2574, 0.36], ["H", "1a", 0.6615, 0.8276, 0.2131], ["H", "1a", 0.7032, 0.5964, 0.4004], ["H", "1a", 0.7141, 0.8334, 0.9745], ["H", "1a", 0.7664, 0.8864, 0.58], ["H", "1a", 0.7674, 0.2468, 0.8042], ["H", "1a", 0.8216, 0.0246, 0.2333], ["H", "1a", 0.9177, 0.4357, 0.3163], ["H", "1a", 0.9548, 0.2785, 0.5837], ["O", "1a", 0.2415, 0.4515, 0.0085], ["O", "1a", 0.3332, 0.5651, 0.2072], ["O", "1a", 0.3919, 0.7943, 0.0486], ["O", "1a", 0.7997, 0.0319, 0.0063], ["O", "1a", 0.9734, 0.3932, 0.0946], ["N", "1a", 0.98, 0.785, 0.3669]], "relaxed_in": "r²SCAN+rVV10", "starting_structure": "a measured one from the Crystallography Open Database"}, "values": {"filled_shells": {"C 2p": {"electrons_per_atom": 2.7, "centre_eV": -5.37, "lower_mark_eV": -9.7, "upper_mark_eV": -1.8}, "H 1s": {"electrons_per_atom": 0.7, "centre_eV": -6.0, "lower_mark_eV": -10.1, "upper_mark_eV": -3.3}, "O 2p": {"electrons_per_atom": 4.3, "centre_eV": -4.61, "lower_mark_eV": -8.5, "upper_mark_eV": -1.8}, "N 2p": {"electrons_per_atom": 3.4, "centre_eV": -5.18, "lower_mark_eV": -10.5, "upper_mark_eV": -0.1}}, "shares_within_0.3_eV_of_the_valence_band_top_percent": {"C 2p": 56, "N 2p": 35, "H 1s": 5, "O 2p": 2, "the rest": 3}, "shares_within_0.3_eV_of_the_conduction_band_bottom_percent": {"C 2p": 77, "O 2p": 12, "H 1s": 2, "the rest": 9}, "shares_of_the_highest_filled_state_percent": {"C 2p": 56, "N 2p": 35, "H 1s": 5, "O 2p": 2, "the rest": 3}, "shares_of_the_lowest_empty_state_percent": {"C 2p": 69, "O 2p": 21, "H 1s": 2, "the rest": 8}}, "ground_state": {"method": "r²SCAN+rVV10", "program": "our DFT code", "energy_above_hull_meV_per_atom": 205, "magnetic_order": "none"}, "notes_on_the_results": {"notes": ["What a shell has below the lowest energy that is counted, as in the 2s bands of N, O and F, is left out, so its count can be short. That limit may run through a band here, so the marks and centres of H 1s and N 2p may depend on it.", "The remaining notes are on the crystal's structure and ground state.", "Its volume ends 6% smaller than in the measured structure from which it began. The calculation leaves out thermal and zero-point expansion."]}, "run_times": {"this_property": ["Our DFT code, r²SCAN+rVV10 single point with density of states (63 atoms, 48 k-points, 384-point k-mesh for the density of states): 4.1 min on 16 vCPUs (AMD EPYC)."]}}